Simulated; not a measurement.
{"formula": "Rb2Te", "space_group": "P6_3/mmc", "property": "band gap under pressure", "method": {"name": "r²SCAN+rVV10, from cells of slightly less and more volume with the shape and atoms relaxed, at 0 K", "program": "dft", "known_error": "In our tests of r²SCAN on nine mostly stiff crystals without moments, the gap's dE/d ln V was on average 1.0 eV from the measured one and its dE/dP 7 meV per GPa, though a soft crystal's error per GPa can be many times that."}, "notes": ["The slopes leave out spin–orbit coupling, which can change them.", "The remaining notes are on the crystal's structure and ground state.", "A real form can lie above another if it is made at high pressure or temperature. DFT can also misrank two forms, as r²SCAN puts rutile above anatase, and hcp Co above bcc.", "The gap in r²SCAN+rVV10 is typically 20 to 30% too narrow, by our tests.", "With spin–orbit coupling a gap in r²SCAN+rVV10 is usually too narrow, so it needn't be nearer the real one than the gap without."], "caution": "The crystal's structure or ground state is in some doubt; see the notes after the results.", "values": {"gap_slope_with_pressure_meV_per_GPa": 159, "gap_slope_with_log_volume_eV": -2.46, "least_direct_gap_slope_with_log_volume_eV": -2.46, "hydrostatic_bulk_modulus_GPa": 15.4}, "structure": {"cell": {"a": 6.056, "c": 7.795}, "sites": [["Rb", "2a", 0, 0, 0], ["Rb", "2c", "1/3", "2/3", 0.25], ["Te", "2d", "1/3", "2/3", 0.75]], "relaxed_in": "r²SCAN+rVV10", "starting_structure": "a calculated one from the Materials Project"}, "ground_state": {"method": "r²SCAN+rVV10", "program": "dft", "energy_above_hull_meV_per_atom": 10, "band_gap_eV": 2.03, "band_gap_with_spin_orbit_eV": 1.93, "magnetic_order": "none"}, "notes_on_the_results": {"notes": ["With 2% less and more volume (steps of 0.02 in ln V), and the shape and atoms relaxed, the pressure changes by +0.32 and −0.29 GPa, which is a bulk modulus of 15.4 GPa. Each 1% of volume changes a by 0.24% and c by 0.53%.", "The r²SCAN+rVV10 gap changes by +49 meV when squeezed and by −49 meV when stretched, so dE/d ln V is −2.46 eV and dE/dP is 159.3 meV per GPa.", "The gap stays direct, so the least direct gap has nearly the same slope.", "The remaining notes are on the crystal's structure and ground state.", "The crystal lies 10 meV per atom above another structure of this formula, one from the Materials Project in space group Pnma."]}, "run_times": {"this_property": ["r²SCAN+rVV10 relaxation in a fixed cell, 5 runs (6 atoms, 180 k-points, 1 step): 7 to 11 s each on 4 vCPUs (AMD EPYC), summing to 46 s.", "r²SCAN+rVV10 single point with band energies, 3 runs (6 atoms, 48 k-points, bands at 30 k-points): 7 to 8 s each on 4 vCPUs (AMD EPYC), summing to 23 s.", "Together these used 4.6 vCPU-minutes."]}}